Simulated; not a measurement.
{"formula": "Hf3Pd4Bi2Sb2", "space_group": "I-42m", "property": "relaxed structure and formation energy", "method": {"name": "r²SCAN", "program": "dft", "known_error": "On compounds other than oxides and halides in our tests, it missed measured formation enthalpies by 0.06 eV per atom and volumes by 1.6% on average. Its competing phases and elements may have used one too. Put on one zero, their energies agreed within 0.13 meV per atom in nine of ten, but about one magnetic run in fifty ended in another state."}, "notes": ["A learned potential took the relaxation's first steps, and DFT finished it. No distortion of lower symmetry was looked for, except any that an order of spins or orbitals brings, so the crystal may be unstable against one.", "The values with spin–orbit coupling rest on a further run, with no atom moved. All the others leave it out. In our tests on four compounds of Pb, formation energies lay 0.12 eV per atom below measured enthalpies on average without the coupling, and 0.03 below with it.", "The hull is built from a list of measured and predicted phases of these elements, in the same method. Most of those were relaxed by a learned potential and then loosely by DFT, which in a few left the potential's cell as it was.", "In our tests the cohesive energies of 22 transition metals missed by 0.4 eV per atom on average, and a compound carries its elements' errors in proportion.", "Without spin–orbit coupling, which lowers free atoms of Tl, Pb, Bi and Po, the cohesive energy is too high.", "A label such as Hf1 counts that element's sites, in the structure's order.", "Our list of phases has no other structure of this formula, so none was compared.", "Without spin–orbit coupling, the gap in r²SCAN of a compound of Pb, Bi or Po can be far wider than the real one, as it is in PbTe and Bi₂Te₃."], "caution": "Some of these results are doubtful; see the notes after them.", "values": {"formation_energy_eV_per_atom": -0.637, "energy_above_hull_meV_per_atom": 0, "cohesive_energy_eV_per_atom": 4.74, "band_gap_eV": 0.36, "gap_is_direct": false, "least_direct_gap_eV": 1.04, "density_g_per_cm3": 10.49, "volume_Å3_per_atom": 23.35, "magnetic_order": "none", "formation_energy_with_spin_orbit_eV_per_atom": -0.614, "band_gap_with_spin_orbit_eV": 0.37, "least_direct_gap_with_spin_orbit_eV": 1.01, "dimensions_of_bonding": 3, "is_polar": false, "nearest_neighbours_Å": {"Pd–Sb": 2.68, "Hf–Pd": 2.7, "Pd–Bi": 2.82}, "neighbours": {"Hf1": "4 Pd at 2.73 Å, 4 Bi at 3.18 Å and 2 Sb at 3.31 Å", "Hf2": "4 Pd at 2.70 Å, 2 Bi at 3.17 Å and 4 Sb at 3.19 Å", "Pd": "2 Sb at 2.68 and 2.72 Å, 3 Hf (2 at 2.70 and 1 at 2.73 Å) and 2 Bi at 2.82 Å", "Bi": "4 Pd at 2.82 Å and 4 Hf (2 at 3.17 and 2 at 3.18 Å)", "Sb": "4 Pd (2 at 2.68 and 2 at 2.72 Å) and 5 Hf (4 at 3.19 and 1 at 3.31 Å)"}, "lowest_mixture_of_other_formulas": [{"formula": "HfPd3", "space_group": "P6_3/mmc", "share_of_atoms": 0.416, "formation_energy_eV_per_atom": -0.881, "structure_is_from": "the Materials Project"}, {"formula": "HfSb", "space_group": "Cmcm", "share_of_atoms": 0.26, "formation_energy_eV_per_atom": -0.624, "structure_is_from": "the Materials Project"}, {"formula": "Bi", "share_of_atoms": 0.182}, {"formula": "Hf3Pd4Sb4", "space_group": "I-42m", "share_of_atoms": 0.143, "formation_energy_eV_per_atom": -0.753, "structure_is_from": "OQMD"}], "energy_above_that_mixture_meV_per_atom": -1}, "structure": {"cell": {"a": 6.366, "c": 12.676}, "sites": [["Hf", "2a", 0, 0, 0], ["Hf", "4d", 0, 0.5, 0.25], ["Pd", "8i", 0.2375, 0.2375, 0.1334], ["Bi", "4c", 0, 0.5, 0], ["Sb", "4e", 0, 0, 0.2608]], "relaxed_in": "r²SCAN", "before_relaxation": {"source": "a calculated one from the Open Quantum Materials Database", "space_group": "I-42m", "cell": {"a": 6.387, "c": 12.752}, "sites": [["Hf", "2a", 0, 0, 0], ["Hf", "4d", 0, 0.5, 0.25], ["Pd", "8i", 0.239, 0.239, 0.133], ["Bi", "4c", 0, 0.5, 0], ["Sb", "4e", 0, 0, 0.26]]}}, "notes_on_the_results": {"notes": ["With a gap as narrow as this crystal's, r²SCAN can put the wrong valley lowest, as it does in Ge.", "The formation energy is relative to hcp Hf, fcc Pd (ferromagnetic in r²SCAN, unlike the real metal; the moments lower that metal by about 10 meV per Pd atom), rhombohedral Bi and rhombohedral Sb.", "No moments survive from a start with parallel spins.", "The band gap is indirect, from the zone-boundary point k = (0.5, 0.5, 0) to the zone-boundary point k = (0, 0, 1). The least direct gap lies at a point near k = (0.13, 0.13, 0). Here k is in the reciprocal axes of the conventional cell."]}, "run_times": {"relaxation_and_ground_state": ["The learned potential PET-MAD, first guess at the structure, which DFT may not use (11 atoms): 11 s on 4 vCPUs (AMD EPYC).", "r²SCAN single point, 4 runs (11 atoms): from 13 s (75 k-points) to 28 s (6×6×6 k-mesh) on 4 vCPUs (AMD EPYC), summing to 87 s.", "r²SCAN relaxation (11 atoms, 75 k-points, 5 steps): 26 s on 4 vCPUs (AMD EPYC).", "r²SCAN single point with band energies, 2 runs (11 atoms, 5×5×5 k-mesh): 28 s (bands at 23 k-points) and 47 s (bands at 62 k-points) on 4 vCPUs (AMD EPYC).", "r²SCAN+SOC single point with band energies (11 atoms, 75 k-points, bands at 10 k-points): 28 s on 16 vCPUs (AMD EPYC).", "Together these used 21 vCPU-minutes."]}}